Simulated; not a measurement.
{"formula": "Y4SiPS2", "space_group": "P2/m", "property": "orbital make-up of the electronic states", "method": {"name": "r²SCAN, with Löwdin's projections of the states", "program": "our DFT code", "known_error": "In our tests on 61 crystals, our DFT code and VASP agreed within 0.05 eV on a centre and 1 point on a share nine times in ten, but another choice of orbitals often changes a share by 10 to 60% of itself, and typically moves a centre by 0.1 eV, or by 0.3 for an early metal's d and 0.7 for a metal's p."}, "notes": ["Our DFT code projects the states on free atoms' orbitals, made orthogonal by Löwdin's method, and our own script averages over energy, so counts and shares are approximate.", "A shell's centre is the mean energy of the middle 80% of its filled states, over all its element's atoms, and its marks are the means around their 10% and 90% points. Its count includes its share of the bonds, so a formally empty shell has one too.", "Energies are from the Fermi level, and states are counted down to −17 eV. A shell may have gaps between its marks, so its centre is a mean and needn't be a level. Weight in a distant band can pull a mark far out, and the centre too.", "Densities of states are of both spins, and are converged to about 5%, except beside narrow peaks and in dips. Those at the Fermi level are averaged over about 0.1 eV, so beside a steep edge they take in its tail.", "The rest of the states lies in shells that aren't named, such as most elements' outer s, or in no orbital, as between the atoms. Most metals' empty p shells aren't projected on, so their neighbours' counts and shares take in part of that weight.", "The d shell of Y is wide enough to take in part of the neighbours' states, so its weight in the filled states and at the Fermi level can be too high."], "structure": {"cell": {"a": 6.94, "b": 4.009, "c": 6.945, "beta": 109.49}, "sites": [["Y", "2m", 0.2415, 0, 0.7475], ["Y", "2n", 0.2441, 0.5, 0.2485], ["Si", "1a", 0, 0, 0], ["P", "1f", 0, 0.5, 0.5], ["S", "1e", 0.5, 0.5, 0], ["S", "1g", 0.5, 0, 0.5]], "relaxed_in": "r²SCAN", "starting_structure": "a calculated one from the Alexandria database"}, "values": {"filled_shells": {"Y 4d": {"electrons_per_atom": 2.0, "centre_eV": null, "lower_mark_eV": null, "upper_mark_eV": -0.9}, "Si 3p": {"electrons_per_atom": 3.2, "centre_eV": -1.81, "lower_mark_eV": -3.3, "upper_mark_eV": -1.1}, "P 3p": {"electrons_per_atom": 4.0, "centre_eV": -3.15, "lower_mark_eV": -4.2, "upper_mark_eV": -2.2}, "S 3p": {"electrons_per_atom": 4.7, "centre_eV": -4.9, "lower_mark_eV": -5.7, "upper_mark_eV": -3.8}}, "states_at_the_fermi_level_per_eV_per_atom": 0.21, "mean_states_per_eV_per_atom_in_ranges_from_the_fermi_level": {"−1.5 to 0 eV": 0.23, "−0.3 to 0 eV": 0.19, "0 to 0.3 eV": 0.28, "0 to 1.5 eV": 0.39}, "shares_at_the_fermi_level_percent": {"Y 4d": 78, "Si 3p": 7, "S 3p": 6, "P 3p": 3, "the rest": 6}, "states_at_the_fermi_level_per_eV_per_atom_of_its_element": {"Y 4d": 0.33, "Si 3p": 0.12, "P 3p": 0.058, "S 3p": 0.048}}, "ground_state": {"method": "r²SCAN", "program": "our DFT code", "energy_above_hull_meV_per_atom": 15, "magnetic_order": "none"}, "notes_on_the_results": {"notes": ["Part of Y 4d lies far down, among the s bands, which pull its lower mark down to −9.2 eV, and can pull its centre too, which comes out at −3.44 eV, so neither is given as a value.", "Within 1.5 eV of the Fermi level the density of states, per eV and atom and averaged over about 0.1 eV, is highest (0.72) at the lower end of that range. Within 1.5 eV of the Fermi level it is lowest (0.084) at −0.65 eV."]}, "run_times": {"this_property": ["Our DFT code, r²SCAN single point with density of states (8 atoms, 324 k-points, 1,600-point k-mesh for the density of states): 25 s on 16 vCPUs (AMD EPYC)."]}}